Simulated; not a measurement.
{"fragment": "NH3", "formula": "H3N", "covered_by": "(EtCp)*, 3 in the cell, or 1.7 a nm²", "abbreviations": {"EtCp": "ethylcyclopentadienyl, C7H9"}, "face": "Rh(211)", "about": "Part of a network of reactions for the thermal atomic layer deposition of Rh on itself. The slab was cut from the crystal at rev-vdW-DF2's lattice (a = 3.811 Å), and is 8.4 Å thick, with its lowest 50% of atoms held. It has (111) terraces three atoms wide, between (100) steps. In rev-vdW-DF2's tests of this slab with Cl, CO and an adatom, a finer k-mesh than the energies' moved an energy of adsorption by up to 0.02 eV (1.3%), a wider cell (where the site was the same) by 0.006 eV (0.4%), and more held layers by 0.03 eV (1.7%), where the percentages are of those energies' mean size. The clean slab has no moment in rev-vdW-DF2, but r²SCAN+rVV10 has a magnetic state that is 2 meV an atom lower, which isn't used.", "method": "Plane-wave PAW DFT in our DFT code. rev-vdW-DF2 made the structures and vibrations, from starts that learned potentials proposed, and r²SCAN+rVV10, optB88-vdW and RPBE are single points on those structures. optB88-vdW is close kin to rev-vdW-DF2, so their agreement shows little. RPBE has no dispersion, so it binds large fragments too weakly, to the slab and to each other. A star marks what is adsorbed. Energies are electronic, with no zero-point energy unless they say so. PET-MAD ran with D3 dispersion. The slab is Rh120, with its lowest 60 atoms held, in a cell of 1.78 nm² by 25 Å, with a dipole correction. Its k-mesh is 2×2 shifted for structures and 2×2 shifted for energies, which are extrapolated from a Gaussian smearing of 0.2 eV. Each energy had a search for lower electronic states. rev-vdW-DF2's also tested for a magnet, and the other methods have spin only where it found one. In a bond or a structure the slab's atoms are marked (s) and the layer's (l), and z is from the slab's highest atom under the layer alone. Atoms count as bonded within 1.22 times the sum of their covalent radii plus 0.1 Å, and hollows of different stacking aren't told apart. Wavenumbers are with the slab held still, so by the reduced mass the stretch of a bond to one of its atoms is too low, by up to about half where that atom is much the lighter. The layer is held still too, so the stretch of a heavy atom's bond to one of its light atoms can be several times too low. The layer's copies are spectators, and whatever the equation names is added to them. Every structure has that same count, which stay whole on the slab but are arranged anew, and its energy is taken against the layer alone, as its own search arranged it, which needn't be the lowest way. What is added can squeeze the spectators into the rest of a small cell, which can cost more than on a wide face at this coverage. Only a metal atom that is added, bare or in a complex, may bond to spectators, and not if one of its ligands is their like. Any other bond to one counts as another species, and so as another step. Whether such a layer would form, or last at a process's temperature, isn't tested here.", "the_layer_alone_in_rev-vdW-DF2": {"copies_by_their_bonds": {"C to 1 Rh (×5)": 3}}, "known_errors": ["Against 9 binding energies of H, O and small molecules on Ru, Rh and Ir, derived from measurements, the mean absolute error was 0.33 eV (29% of the mean size) in rev-vdW-DF2, 0.49 (43%) in r²SCAN+rVV10, 0.33 (29%) in optB88-vdW and 0.29 (25%) in RPBE. In rev-vdW-DF2, all of them were too strong. RPBE's error is mostly that of NH₃ and two alkanes, which it binds too weakly or not at all. In rev-vdW-DF2, 7 differences between them of over 0.2 eV (0.61 on average) were 25% off, and 100% had the right sign. So rev-vdW-DF2 missed our pass mark (0.2 eV and 25%, with differences under 50% off and 85% right in sign). Trends between faces are barely tested. No measured case had a halogen, a precursor or a large ligand, or was on Mo or a compound.", "That check is of clean faces. Among spectators only two values were checked, water's binding among O on Ru and CO's barrier to burning among O on Rh (with 0.44 of a layer, against the measured 0.5), and the mean absolute error was 0.18 eV (20% of the mean size) in rev-vdW-DF2, 0.33 (37%) in r²SCAN+rVV10, 0.18 (21%) in optB88-vdW and 0.27 (30%) in RPBE. These are too few for a pass.", "A lower arrangement may exist. A fragment that is no step's reactant has seldom had such a start.", "Of 161 random states and tops on covered faces, a search twice as long from another seed found one lower by over 0.1 eV for 29 (18%), by 1.12 eV at most, and only a higher one for 25. It found one for 1 of the 2 that had none.", "In 14 random cases with no spin in the narrower cells, VASP's r²SCAN+rVV10 gave the saddles' heights over their two ends within 0.008 eV of this program's on average (1.0% of their mean size), and 0.04 eV at worst."], "search": "The learned potential PET-MAD relaxed 66 starts, and then 32 changes to the lowest. Another learned potential relaxed the lowest again. DFT relaxed 4 of the proposed structures.", "reaction": "NH3(g) → NH3*", "its_energy_eV": {"covered": {"rev-vdW-DF2": -0.98, "r²SCAN+rVV10": -1.1, "optB88-vdW": -0.99, "RPBE": -0.43, "range": "0.67 eV, 77% of their mean size (0.12 eV without RPBE)", "signs": "agree"}, "clean": {"rev-vdW-DF2": -1.21, "r²SCAN+rVV10": -1.32, "optB88-vdW": -1.2, "RPBE": -0.71}}, "rise_from_the_clean_face_eV": {"rev-vdW-DF2": 0.22, "r²SCAN+rVV10": 0.23, "optB88-vdW": 0.22, "RPBE": 0.28, "range": "0.06 eV, 25% of their mean size (0.01 eV without RPBE)", "signs": "agree"}, "in_rev-vdW-DF2": {"bonded": "N to 1 Rh", "bonded_on_the_clean_face": "N to 1 Rh", "bonds_to_the_slab_Å": {"N1–Rh(s)": [2.15]}, "own_bonds_Å": {"N1–H2": 1.02, "N1–H3": 1.02, "N1–H4": 1.03}, "bader_charge_e": 0.14, "bader_charges_e": {"N1": -1.0, "H2": 0.38, "H3": 0.37, "H4": 0.39}, "work_function_eV": {"the_layer_alone": 3.95, "with_it": 3.69}, "wavenumbers_cm-1": "67 73 107 331 559 584 1103 1558 1579 3277 3394 3448", "to_the_nearest_spectators_Å": ["H3–H(l) 2.28", "H4–H(l) 3.01", "H4–H(l) 3.52"], "structure_Å": "N1 0.00 0.00 1.78; H2 0.21 -0.94 2.14; H3 -0.41 0.57 2.52; H4 0.88 0.43 1.46; Rh(s) -1.18 -0.13 -0.02; H(l) -0.96 2.78 2.63; H(l) 1.34 3.39 1.60; H(l) 4.10 -0.85 2.09"}, "notes": ["Some of the clean face's values are from a cell of another width."], "run_times": ["a search for a fragment's layers with the learned potential PET-MAD (280 atoms): 9,642 s on 16 vCPUs (AMD EPYC).", "anneals by molecular dynamics, and relaxations with a learned potential, and not DFT (168 atoms): 119 s on one shared H100.", "relaxations with a learned potential, and not DFT, 2 runs (168 to 172 atoms): 2 s each on one shared H100.", "rev-vdW-DF2 relaxation of a slab in our DFT code, 8 runs (168 to 172 atoms): 383 to 754 s each on 16 vCPUs (AMD EPYC, Intel Xeon).", "rev-vdW-DF2 single point on a slab in our DFT code, with a search for lower electronic states, 4 runs (168 to 172 atoms): 90 to 859 s each on 16 vCPUs (AMD EPYC).", "a search for a fragment's poses with the learned potential PET-MAD (124 atoms): 209 s on 16 vCPUs (Intel Xeon).", "a search for a fragment's poses among spectators with the learned potential PET-MAD (172 atoms): 913 s on 16 vCPUs (Intel Xeon).", "r²SCAN+rVV10 single point on a slab in our DFT code, with a search for lower electronic states, 2 runs (168 to 172 atoms): 410 to 691 s each on 16 vCPUs (Intel Xeon).", "optB88-vdW single point on a slab in our DFT code, with a search for lower electronic states, 2 runs (168 to 172 atoms): 128 to 131 s each on 16 vCPUs (Intel Xeon).", "RPBE single point on a slab in our DFT code, with a search for lower electronic states, 2 runs (168 to 172 atoms): 91 to 163 s each on 16 vCPUs (AMD EPYC, Intel Xeon).", "rev-vdW-DF2 force constants of an adsorbate by finite differences in our DFT code (172 atoms): 1,344 s on 16 vCPUs (AMD EPYC)."]}